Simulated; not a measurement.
{"formula": "CaZn12", "space_group": "I4/mmm", "property": "orbital make-up of the electronic states", "method": {"name": "r²SCAN, with Löwdin's projections of the states", "program": "our DFT code", "known_error": "In our tests on 61 crystals, our DFT code and VASP agreed within 0.05 eV on a centre and 1 point on a share nine times in ten, but another choice of orbitals often changes a share by 10 to 60% of itself, and typically moves a centre by 0.1 eV, or by 0.3 for an early metal's d and 0.7 for a metal's p."}, "notes": ["Our DFT code projects the states on free atoms' orbitals, made orthogonal by Löwdin's method, and our own script averages over energy, so counts and shares are approximate.", "A shell's centre is the mean energy of the middle 80% of its filled states, over all its element's atoms, and its marks are the means around their 10% and 90% points. Its count includes its share of the bonds, so a formally empty shell has one too.", "In our tests against measurement (in arXiv:1505.05245 and arXiv:2007.11150), r²SCAN put the d states of Zn and Cd 1.6 to 3.2 eV too high.", "Energies are from the Fermi level, and states are counted down to −17 eV. A shell may have gaps between its marks, so its centre is a mean and needn't be a level. Weight in a distant band can pull a mark far out, and the centre too.", "Densities of states are of both spins, and are converged to about 5%, except beside narrow peaks and in dips. Those at the Fermi level are averaged over about 0.1 eV, so beside a steep edge they take in its tail.", "The empty d shell of Ca is projected on for the shares, and not for the counts.", "The d shell of Ca is wide enough to take in part of the neighbours' states, so its weight at the Fermi level can be too high."], "caution": "Some of these results are doubtful; see the notes after them.", "values": {"filled_shells": {"Zn 3d": {"electrons_per_atom": 10.0, "centre_eV": -7.75, "lower_mark_eV": -8.5, "upper_mark_eV": -7.2}}, "states_at_the_fermi_level_per_eV_per_atom": 0.23, "mean_states_per_eV_per_atom_in_ranges_from_the_fermi_level": {"−1.5 to 0 eV": 0.31, "−0.3 to 0 eV": 0.29, "0 to 0.3 eV": 0.22, "0 to 1.5 eV": 0.21}, "shares_at_the_fermi_level_percent": {"Ca 3d": 18, "Zn 3d": 2, "the rest": 80}, "states_at_the_fermi_level_per_eV_per_atom_of_its_element": {"Ca 3d": 0.55, "Zn 3d": 0.006}}, "structure": {"cell": {"a": 8.84, "c": 5.106}, "sites": [["Ca", "2a", 0, 0, 0], ["Zn", "8f", 0.25, 0.25, 0.25], ["Zn", "8i", 0.355, 0, 0], ["Zn", "8j", 0.2786, 0.5, 0]], "relaxed_in": "r²SCAN", "starting_structure": "a calculated one, made by putting other elements into a structure from the Materials Project or the Crystallography Open Database and relaxing it with the learned potential PET-OMat"}, "ground_state": {"method": "r²SCAN", "program": "our DFT code", "energy_above_hull_meV_per_atom": 46, "magnetic_order": "none"}, "notes_on_the_results": {"notes": ["Within 1.5 eV of the Fermi level the density of states, per eV and atom and averaged over about 0.1 eV, is highest (0.40) at −0.35 eV. Within 1.5 eV of the Fermi level it is lowest (0.19) at +0.40 eV.", "The rest of the states lies in shells that aren't named, such as most elements' outer s, or in no orbital, as between the atoms. At the Fermi level it is so large that the named shells are a poor description. Most metals' empty p shells aren't projected on, so their neighbours' counts and shares take in part of that weight."]}, "run_times": {"this_property": ["Our DFT code, r²SCAN single point with density of states, 2 runs (13 atoms, 8×8×8 k-mesh, 15×15×15 k-mesh for the density of states): 32 to 35 s each on 16 vCPUs (AMD EPYC).", "Of these, the runs added for the analysis of the shells (methods run: r²SCAN) used 9.3 vCPU-minutes.", "Of these, the runs added for the analysis of the Fermi level (methods run: r²SCAN) used 8.5 vCPU-minutes.", "A calculation may also rest on runs that weren't added for it."]}}